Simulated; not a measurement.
{"formula": "Mg2NiAuN", "space_group": "P4/mmm", "property": "plasma frequency and Fermi velocity", "method": {"name": "r²SCAN", "program": "The DFT code and BoltzTraP2 26.3.1", "known_error": "In our tests on 28 metals, its plasma frequencies missed the measured ones by 13% in the median and were mostly too high, most of all in the magnets Fe and FeSn, at 1.7 and 2.6 times the measured."}, "notes": ["BoltzTraP2 interpolated the bands from 4464 irreducible k-points. The sums over the Fermi surface are at 300 K, without spin–orbit coupling. The plasma frequency is Drude's, unscreened. All electrons are taken to have one mean free path λ, which isn't calculated. Correlations that make electrons heavier are left out.", "These are the figures of the magnetic order that is given, and can change much with that order.", "The remaining notes are on the crystal's structure and ground state.", "r²SCAN can give a metal moments that are too large, or that the real one lacks, and can choose the wrong order."], "structure": {"cell": {"a": 4.332, "c": 3.654}, "sites": [["Mg", "2e", 0, 0.5, 0.5], ["Ni", "1a", 0, 0, 0], ["Au", "1c", 0.5, 0.5, 0], ["N", "1b", 0, 0, 0.5]], "relaxed_in": "r²SCAN", "starting_structure": "a calculated one from the Alexandria database"}, "values": {"plasma_frequency_eV": 3.0, "rms_fermi_velocity_1e5_m_per_s": 5.3, "resistivity_times_mean_free_path_1e-16_ohm_m2": 32.8, "lowest_plasma_frequency_eV": 2.82, "highest_plasma_frequency_eV": 3.33, "resistivity_times_mean_free_path_along_best_axis_1e-16_ohm_m2": 22.5, "resistivity_times_mean_free_path_along_worst_axis_1e-16_ohm_m2": 42.5}, "ground_state": {"method": "r²SCAN", "program": "dft", "energy_above_hull_meV_per_atom": 109, "magnetic_order": "antiferromagnetic"}, "notes_on_the_results": {"notes": ["The plasma frequency is 2.82 eV in the ab plane and 3.33 along c, with a root mean square of 3.00. On their own k-mesh, these sums have 0.17 states per eV and atom at the Fermi level.", "The resistivity times λ is 42.5 × 10⁻¹⁶ Ω m² in the ab plane and 22.5 along c, with a harmonic mean of 32.8."]}, "run_times": {"this_property": ["r²SCAN single point with band energies, 17 runs (10 atoms, 640 k-points, spin-polarised): from 17 s (bands at 107 k-points) to 32 s (bands at 638 k-points) on 16 vCPUs (AMD EPYC), summing to 7.2 min.", "BoltzTraP2, band interpolation and Boltzmann transport, 4 runs (10 atoms, 16 bands): from 7 s (107 irreducible k-points) to 27 s (1,704 irreducible k-points) on 4 vCPUs (Intel Xeon), summing to 60 s.", "BoltzTraP2, band interpolation and Boltzmann transport (10 atoms, 16 bands, 4,464 irreducible k-points): 76 s on 32 vCPUs (Intel Xeon).", "Together these used 2.7 vCPU-hours."]}}